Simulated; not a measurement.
{"formula": "WFe4Ge", "space_group": "Imma", "property": "relaxed structure and formation energy", "method": {"name": "r²SCAN", "program": "dft", "known_error": "On magnetic metals in our tests, it missed measured formation enthalpies by 0.08 eV per atom and volumes by 2% on average. Its competing phases and elements may have used any of our builds. Put on one zero, their energies agreed within 0.13 meV per atom in nine of ten, but about one magnetic run in fifty ended in another state."}, "notes": ["A learned potential took the relaxation's first steps, and DFT finished it. No distortion of lower symmetry was looked for, except any that an order of spins or orbitals brings, so the crystal may be unstable against one.", "The values with spin–orbit coupling rest on a further run, with no atom moved and the spins started along c. All the others leave it out.", "The hull is built from a list of measured and predicted phases of these elements, in the same method. Most of those were relaxed by a learned potential and then loosely by DFT, which in a few left the potential's cell as it was.", "In our tests the cohesive energies of 22 transition metals missed by 0.4 eV per atom on average, and a compound carries its elements' errors in proportion.", "The states at the Fermi level are averaged over about 0.1 eV.", "A label such as Fe1 counts that element's sites, in the structure's order.", "The formation energy is relative to bcc W, ferromagnetic bcc Fe and diamond Ge.", "Our list of phases has no other structure of this formula, so none was compared.", "r²SCAN puts the magnetic metals Cr, Fe and Co too low in energy beside many of their compounds, so one that has been made can seem unstable, most of all where that element is among its competing phases. In our tests, the formation energies of CoSb, Co₂P, Zr₂Co, HfCo₂, FeGe, FeSi and Cr₃Si lay about 0.1 to 0.2 eV per atom above measured ones, but those of Pt's alloys with Cr or Fe (CrPt₃, FePt, FePt₃ and Fe₃Pt) lay about as far below.", "r²SCAN can give a metal moments that are too large, or that the real one lacks, and can choose the wrong order."], "caution": "Some of these results are doubtful; see the notes after them.", "values": {"formation_energy_eV_per_atom": 0.047, "energy_above_hull_meV_per_atom": 103, "cohesive_energy_eV_per_atom": 5.04, "band_gap_eV": 0.0, "states_at_fermi_level_per_eV_per_atom": 0.5, "unenhanced_sommerfeld_coefficient_mJ_per_K2_per_mol_of_atoms": 1.17, "density_g_per_cm3": 10.47, "volume_Å3_per_atom": 12.68, "magnetic_order": "antiferromagnetic", "kind_of_order_is_decided_in_this_method": true, "net_moment_μB_per_formula_unit": 0.0, "formation_energy_with_spin_orbit_eV_per_atom": 0.052, "band_gap_with_spin_orbit_eV": 0.0, "states_at_fermi_level_with_spin_orbit_per_eV_per_atom": 0.5, "dimensions_of_bonding": 3, "is_polar": false, "nearest_neighbours_Å": {"Fe–Fe": 2.49, "Fe–Ge": 2.51, "W–Fe": 2.54}, "neighbours": {"W": "10 Fe at 2.54 to 2.85 Å, 2 Ge at 2.86 Å and 2 W at 3.04 Å", "Fe1": "9 Fe (4 at 2.49 to 2.53 and 5 at 2.95 to 3.02 Å), 2 Ge at 2.51 and 2.78 Å and 3 W (2 at 2.57 and 1 at 2.61 Å)", "Fe2": "9 Fe at 2.49 to 3.02 Å, 3 Ge (2 at 2.53 and 1 at 2.66 Å) and 2 W at 2.54 and 2.85 Å", "Ge": "10 Fe at 2.51 to 2.78 Å and 2 W at 2.86 Å"}, "shortest_distances_of_other_pairs_Å": {"Ge–Ge": 3.19}, "lowest_mixture_of_other_formulas": [{"formula": "Fe3Ge", "space_group": "Pm-3m", "share_of_atoms": 0.556, "formation_energy_eV_per_atom": -0.075, "structure_is_from": "the Materials Project"}, {"formula": "Fe9Ge", "space_group": "C2/m", "share_of_atoms": 0.278, "formation_energy_eV_per_atom": -0.05, "structure_is_by_analogy": true}, {"formula": "W", "share_of_atoms": 0.167}], "energy_above_that_mixture_meV_per_atom": 103}, "structure": {"cell": {"a": 4.184, "b": 8.535, "c": 8.524}, "sites": [["W", "4e", 0, 0.25, 0.1203], ["Fe", "8h", 0, 0.0752, 0.3721], ["Fe", "8h", 0, 0.0838, 0.873], ["Ge", "4e", 0, 0.25, 0.6085]], "relaxed_in": "r²SCAN", "before_relaxation": {"source": "a calculated one from the Alexandria database", "space_group": "Imma", "cell": {"a": 4.215, "b": 8.461, "c": 8.452}, "sites": [["W", "4e", 0, 0.25, 0.1238], ["Fe", "8h", 0, 0.073, 0.3718], ["Fe", "8h", 0, 0.0827, 0.8749], ["Ge", "4e", 0, 0.25, 0.6131]]}}, "notes_on_the_results": {"notes": ["Against the structure on which the magnetic orders were first compared, the lowest one's relaxation strains the crystal by up to 1.7% and shifts atoms by up to 0.10 Å."]}, "run_times": {"relaxation_and_ground_state": ["The learned potential PET-OMat, first guess at the structure, which DFT may not use (12 atoms): 7 s on 4 vCPUs (AMD EPYC).", "r²SCAN single point, 2 runs (12 atoms): 14 s (81 k-points, spin-polarised) and 20 s (320 k-points, light settings) on 4 vCPUs (Intel Xeon).", "r²SCAN single point, 27 runs (spin-polarised): from 9 s (12 atoms, 320 k-points, light settings) to 2.0 min (24 atoms, 300 k-points) on 16 vCPUs (Intel Xeon), summing to 13 min.", "r²SCAN relaxation, 3 runs (spin-polarised): from 23 s (12 atoms, 320 k-points, 8 steps) to 38 s (24 atoms, 126 k-points, 7 steps) on 16 vCPUs, summing to 97 s.", "r²SCAN single point with band energies (24 atoms, 300 k-points, bands at 155 k-points, spin-polarised): 2.4 min on 16 vCPUs (Intel Xeon).", "r²SCAN single point with density of states (24 atoms, 72 k-points, 576-point k-mesh for the density of states, spin-polarised): 75 s on 16 vCPUs (Intel Xeon).", "r²SCAN+SOC single point with density of states (24 atoms, 72 k-points, 576-point k-mesh for the density of states): 7.0 min on 16 vCPUs (Intel Xeon).", "Together these used 6.6 vCPU-hours."]}}